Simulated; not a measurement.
{"formula": "Ni2RhSe6", "space_group": "C2/m", "property": "one free layer's structure and bands, and the energy to peel it off the crystal", "method": {"name": "r²SCAN+rVV10", "program": "dft", "known_error": "In our tests its exfoliation energies lay within the wide scatter of measurements for three crystals and 35% under the one measurement for a fourth, and of gapless layers only graphene has been compared, whose work function it put 0.3 eV too low."}, "notes": ["Energies are for each Å² that the layer has in the crystal.", "The layer's values leave out spin–orbit coupling.", "The shortest contact between the crystal's layers is Se–Se.", "The layer was relaxed with about 14 Å of vacuum between its images, keeping its symmetry, and wasn't tested for distortions or unstable vibrations. Its cell is converged to about 0.3% by its stress, with any steps made between relaxations in fixed cells.", "The space group and the ground state are the bulk crystal's, as are the sizes of the errors in the later notes, though their warnings about the method hold for the layer too."], "values": {"exfoliation_energy_meV_per_Å2": 36.1, "exfoliation_energy_meV_per_atom": 134, "exfoliation_energy_without_relaxing_the_layer_meV_per_Å2": 43.6, "layer_band_gap_eV": 0.0, "layer_states_at_fermi_level_per_eV_per_atom": 0.32, "layer_work_function_eV": 5.51, "layer_magnetic_order": "none", "layer_thickness_between_outermost_nuclei_Å": 2.74, "layer_strain_when_freed_percent": {"least": -3.4, "greatest": -3.3}, "layer_spacing_in_the_crystal_Å": 4.97, "shortest_contact_between_layers_Å": 3.24}, "structure": {"free_layer": {"layer_group_in_its_standard_setting": "c2/m11", "cell": {"a": 3.471, "b": 9.187, "gamma": 100.89}, "columns": ["element", "x", "y", "height_Å"], "atoms": [["Ni", 0.3315, 0.6631, -0.002], ["Ni", 0.6685, 0.3369, 0.002], ["Rh", 0.0, 0.0, 0.0], ["Se", 0.4389, 0.8778, -1.371], ["Se", 0.1159, 0.2318, -1.319], ["Se", 0.7792, 0.5584, -1.285], ["Se", 0.2208, 0.4416, 1.285], ["Se", 0.8841, 0.7682, 1.319], ["Se", 0.5611, 0.1222, 1.371]], "relaxed_in": "r²SCAN+rVV10"}, "bulk_crystal": {"cell": {"a": 11.784, "b": 3.591, "c": 7.928, "beta": 96.35}, "sites": [["Ni", "4i", 0.3302, 0, 0.6658], ["Rh", "2a", 0, 0, 0], ["Se", "4i", 0.1424, 0, 0.5222], ["Se", "4i", 0.1971, 0, 0.1426], ["Se", "4i", 0.4758, 0, 0.206]], "relaxed_in": "r²SCAN+rVV10", "starting_structure": "a calculated one from the Alexandria database"}}, "ground_state": {"method": "r²SCAN+rVV10", "program": "dft", "energy_above_hull_meV_per_atom": 16, "magnetic_order": "none"}, "run_times": {"this_property": ["r²SCAN+rVV10 single point, 14 runs (9 atoms): from 10 s (96 k-points, cell with vacuum) to 48 s (1,344 k-points) on 16 vCPUs (AMD EPYC), summing to 8.3 min.", "r²SCAN+rVV10 relaxation in a fixed cell, 6 runs (9 atoms, 96 k-points, cell with vacuum): from 19 s (5 steps) to 25 s (4 steps) on 16 vCPUs (AMD EPYC), summing to 2.1 min.", "r²SCAN+rVV10 single point with band energies (9 atoms, 96 k-points, bands at 114 k-points, cell with vacuum): 21 s on 16 vCPUs (AMD EPYC).", "Together these used 2.9 vCPU-hours."]}}